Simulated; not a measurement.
{"film": "amorphous InGaZnO₄ (cooled at 270 K/ps)", "defect": "an added H₂ molecule", "series": "H₂ molecules in amorphous InGaZnO₄ (cooled at 270 K/ps), from site to site", "method": "Plane-wave PAW DFT in our DFT code, at the one k-point (¼, ¼, ¼) and at the film's own fixed lattice. r²SCAN found the structures, with the middle of a smooth cutoff at 330 eV in the searches and then at 540 eV. HSE06, DD-PBE0 and HISS are single points at those structures, at 510 eV. DD-PBE0 has 1/ε∞ = 0.279 of exact exchange, by the film's calculated ε∞, and HISS is a double range-separated hybrid. An even number of electrons was relaxed without spin, and then tested for a lower magnetic state in r²SCAN, but in the hybrids only at saddles with a narrow gap. \"HSE06, relaxed\" is no single point, but has each structure converged again in HSE06. At each charge DFT relaxed starting structures about the site, and for a full shell that stayed there a learned potential proposed more. The lowest form at the site was taken, which needn't be the lowest in the cell. Where hops were searched, it then settled, step by step, into any lower minimum that it reaches with its electrons kept, either over less than 0.2 eV or, if that minimum is no hop away, by a way no higher than its lowest hop. Values are for the settled form unless they say otherwise. Only intact H₂ was searched, and a split pair may lie lower. Its turning is treated as a harmonic vibration, which is crude in a wide void. A formation energy has the Fermi level at the conduction edge, counts O from ½O₂ and H from ½H₂ at rest, and has Kumagai and Oba's correction for a charge's images. A level (q/q′) is the Fermi level at which those charges tie. Levels are counted from the same method's conduction edge in the perfect cell, with its atoms at rest, so a negative one is in the gap and a positive one in the band. That edge is at Γ, from a 2×2×2 mesh. Electrons that spread over more than a quarter of the atoms are the band's, and give no value. Atoms' shares and charges, lengths and harmonic wavenumbers are r²SCAN's. A free energy adds the ideal gas and three modes for each atom that comes or goes, and no other change in the film's vibrations or edges. To see whether the glass itself had relaxed, each full shell's form was undone, with any missing O put back in the best of up to 25 holes. A form one hop away wasn't, and may include such a gain. It's the end of one of the lowest few hops, and others may end lower. In, Ga and Zn count as bonded to O within 2.65, 2.35 and 2.5 Å, and to H within 2.45, 2.2 and 2.25. A bond to O is broken or made if it passes that by 0.15 Å on both sides. Coordinates are in Å from the O, the vacant site, the H or the middle of two H.", "film's_making": "The film is modelled by 8 cubic, periodic and stoichiometric cells of 168 atoms, with no surface and no hydrogen of their own. A learned potential cooled each from a melt, at 270 K/ps from 1,900 to 700 K, at no pressure. r²SCAN relaxed the cells to zero pressure, though a cube keeps a shear stress of about 1 GPa, and aged them: it put a vacancy (neutral, and +2) or a proton at each O, or a hydride beside each metal atom, relaxed, undid that and relaxed again, and kept any form that was over 0.04 eV lower with no O–O or metal–metal bond. A wider search can still find lower ones. A sputtered or ALD film isn't made so, and its structure may differ.", "known_errors": "At 34 sites r²SCAN's search was repeated with twice the effort and another seed. Of their 60 forms, 49 kept their energy within 0.05 eV. Seven came out lower, by up to 0.4 eV (about 30% of r²SCAN's gap), and four higher, by up to 0.75. Forms in five compositions were relaxed again in cells eight times as large, in r²SCAN at the lower cutoff and with no new search. Some bare vacancies then gave their electrons to the band, and fell by 0.4 to 1.5 eV (30% of r²SCAN's gap or more), so the small cell can hold forms that a film wouldn't. They were all three neutral ones whose filled level lay within 0.3 eV of the conduction edge, three of 13 from there to 0.7, and seven of nine at +1 within 0.6, but none of 13 deeper forms. With electrons kept at the defect, 39 levels moved by 0.05 eV (root mean square; 4% of that gap), and 81 formation energies by 0.06, but 20 others, in which more than five atoms move over 0.5 Å, by 0.18 (15%). At the same structures, 16 r²SCAN levels differed in VASP by 0.04 eV, and 40 formation energies by 0.07 (root mean squares; 3 and 5% of the gap). From each method's conduction edge, 29 levels lay on average 0.57 eV higher in r²SCAN than in the RPA with G₀W₀'s edge, and 0.40 higher in HSE06 (19 and 14% of G₀W₀'s gap). DD-PBE0's and HISS's differed from the RPA's by 2 and 5% of it (root mean squares), though their gaps are 17% wider.", "lab_check": "We found no measured energy of H₂ in such a film, so that is unchecked. In crystalline ZnO, r²SCAN's harmonic H–H stretch was 1.4% under the one that measured lines imply.", "cell": {"atoms": "In24 Ga24 Zn24 O96", "side_Å": 12.9, "film's_density_g/cm³": 5.75}, "site": "cell 7, site 122, an O that was chosen beside its cell's widest void", "cell's_gap_eV": {"r²SCAN": 1.48, "HSE06": 2.6, "DD-PBE0": 3.58, "HISS": 3.5, "HSE06, relaxed": 2.66}, "charges": [{"charge": "0", "starting_structures": "33, of which 6 went to another place or bonding", "hydrogen_is": "H₂", "hydrogen": [{"nearest_O_Å": 2.27, "other_H_Å": 0.747, "Bader_charge_e": 0.02}, {"nearest_O_Å": 2.28, "other_H_Å": 0.747, "Bader_charge_e": -0.04}], "from_the_chosen_site_Å": 2.5, "film's_change": {"furthest_move": "O by 0.17 Å"}, "atoms_within_3.5_Å_xyz": "H 0.30 -0.19 -0.12; H -0.30 0.19 0.12; O 2.37 -0.31 -1.03; O -0.34 -2.25 -1.33; O -2.01 1.47 0.91; O 1.34 1.43 2.02; Zn -0.49 2.04 1.95; Ga -1.14 -2.67 0.26; Zn 2.80 0.53 0.69; O 0.34 1.03 -2.72; O -2.43 -1.57 0.87; Ga -2.44 -0.05 1.85; O -1.04 0.29 3.07; In -0.84 -1.08 -2.96; In 0.97 -0.31 3.17; O 2.59 -1.02 2.05; O -0.42 3.45 -0.33", "H's_wavenumbers_cm⁻¹": [4300, 544, 488, 414, 381, 161], "formation_energy_eV": {"r²SCAN": 0.11, "HSE06": 0.22, "DD-PBE0": 0.2, "HISS": 0.14, "HSE06, relaxed": 0.22}, "a_lower_form_one_hop_away": {"hop": "from H₂ to one H on metal and a hydroxyl", "barrier_in_r²SCAN_eV": 0.72, "formation_energy_eV": {"r²SCAN": 0.04, "HSE06": 0.09, "DD-PBE0": 0.09, "HISS": 0.12, "HSE06, relaxed": 0.09}}, "to_add_for_a_free_energy_eV": {"for its H, against 0.05 bar of H₂": {"100 °C": 0.58, "250 °C": 0.78, "400 °C": 0.98}}}], "note_on_the_runs": "A run of rough relaxations has up to four, with the time of all and the steps of the longest.", "run_times": ["rough r²SCAN relaxations of a search, in our DFT code, 11 runs (168 to 170 atoms): 44 to 571 s each on 8 vCPUs (AMD EPYC, Intel Xeon).", "relaxations with a learned potential, and not DFT (170 atoms): 7 s on one shared H100.", "r²SCAN relaxation and single point, in our DFT code (170 atoms): 314 s on 8 vCPUs (AMD EPYC).", "single points in HSE06, DD-PBE0, HISS, with the search for lower states, in our DFT code, 2 runs (168 to 170 atoms): 37 to 44 s each on one H200.", "HSE06 relaxation and single point, in our DFT code, 2 runs (168 to 170 atoms): 21 to 28 s each on one H200.", "r²SCAN force constants by finite differences, in our DFT code (170 atoms): 492 s on 8 vCPUs (AMD EPYC).", "the molecule H₂ in each method, in our DFT code (2 atoms): 52 s on one H200.", "r²SCAN relaxation and single point, in our DFT code (168 atoms): 13 s on one H200.", "single points in r²SCAN, HSE06, DD-PBE0, HISS, with the search for lower states, in our DFT code (168 atoms): 123 s on one H200.", "single points in HSE06, with the search for lower states, in our DFT code (168 atoms): 37 s on one H200."]}